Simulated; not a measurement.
{"formula": "Hf4AuGaN2", "space_group": "P-6m2", "property": "electric field gradients and quadrupole couplings", "method": {"name": "r²SCAN", "program": "dft", "known_error": "These runs use's own PAW data, which differ from the ground state's."}, "notes": ["The gradients are for atoms at rest. Vzz is the tensor's principal value of largest size. A coupling is the size of eQVzz/h, for the isotope's tabulated quadrupole moment Q (Stone, IAEA, INDC(NDS)-0833, 2021). A site's number counts its element's sites in the structure's order.", "Spin–orbit coupling is left out, which can move the gradients at and beside Hf and Au. In our tests it moved some heavy elements' by next to nothing, and Bi's in Bi₂Se₃ by over half."], "caution": "Some of these results are doubtful; see the notes after them.", "values": {"sites": {"Hf1": {"Vzz_1e21_V_per_m2": 5.0, "asymmetry": 0.0, "isotope": "177Hf", "quadrupole_coupling_size_MHz": 408, "highest_NQR_line_MHz": 87.4}, "Hf2": {"Vzz_1e21_V_per_m2": 6.86, "asymmetry": 0.0, "isotope": "177Hf", "quadrupole_coupling_size_MHz": 559, "highest_NQR_line_MHz": 120}, "Au": {"Vzz_1e21_V_per_m2": -53.4, "asymmetry": 0.0, "Vzz_axis": "along c", "isotope": "197Au", "quadrupole_coupling_size_MHz": 706, "highest_NQR_line_MHz": 353}, "Ga": {"Vzz_1e21_V_per_m2": -15.5, "asymmetry": 0.0, "isotope": "69Ga", "quadrupole_coupling_size_MHz": 64.2, "highest_NQR_line_MHz": 32.1}, "N": {"Vzz_1e21_V_per_m2": -0.47, "asymmetry": 0.0, "isotope": "14N", "quadrupole_coupling_size_MHz": 0.233, "highest_NQR_line_MHz": 0.175}}}, "structure": {"cell": {"a": 3.232, "c": 13.82}, "sites": [["Hf", "2g", 0, 0, 0.3419], ["Hf", "2h", "1/3", "2/3", 0.1614], ["Au", "1a", 0, 0, 0], ["Ga", "1d", "1/3", "2/3", 0.5], ["N", "2i", "2/3", "1/3", 0.2504]], "relaxed_in": "r²SCAN", "starting_structure": "a calculated one from the Open Quantum Materials Database"}, "ground_state": {"method": "r²SCAN", "program": "dft", "energy_above_hull_meV_per_atom": 65, "magnetic_order": "none"}, "notes_on_the_results": {"notes": ["By Löwdin's projections in the DFT code, Au's d orbitals hold 9.52 electrons, and dxy + dx²−y² − (dxz + dyz)/2 − dz² is +0.10, with z along the axis of Vzz. These counts move charge from anions to cations, so they compare only between sites with like neighbours, and to about 0.03 electron. A positive imbalance makes Vzz more positive, but uneven p orbitals, which aren't counted, often outweigh it.", "The gradient at Au is less sure than the known error says. Those of linear gold(I) were 11 to 38% too small, and those of square-planar gold(III) up to 1.9 mm/s off, most of all where the measured one is near zero.", "At Hf1, Hf2, Ga and N, a coarser mesh of k-points may change the gradient by up to a quarter, or by 0.04 × 10²¹ V/m² where it is small."]}, "run_times": {"this_property": ["r²SCAN single point with electric field gradients (8 atoms, 3,750 k-points): 3.1 min on 4 vCPUs (Intel Xeon).", "r²SCAN single point with electric field gradients on a coarser k-mesh as a check (8 atoms, 2,000 k-points): 37 s on 4 vCPUs (Intel Xeon).", "r²SCAN single point (8 atoms, 900 k-points): 42 s on 4 vCPUs (AMD EPYC).", "Together these used 18 vCPU-minutes."]}}